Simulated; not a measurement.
{"formula": "Rb2AgVS4", "space_group": "Fddd", "property": "an insulator's quasiparticle gap, as photoemission measures it", "method": {"name": "a repeat of G₀W₀, starting from the crystal as relaxed in r²SCAN+rVV10", "program": "VASP 6.6.1", "settings": {"start": "r²SCAN"}, "as_run": ["G₀W₀ was repeated only on a coarser k-mesh and with the smaller bases, with no estimate of the repeat's own error. The corrections for finer meshes and for the largest basis are our DFT code's in both results, and are unchecked."], "by_quantity": ["band gap, least direct gap: G₀W₀ from r²SCAN"], "the_first_calculation_in_general": "One step of many-body perturbation theory corrects a starting functional's band edges for screened exchange and correlation. Excitons, phonons and spin–orbit coupling, which usually lower absorption edges, are left out. Started from r²SCAN it averaged 0.1 eV above 24 simple solids' measured gaps, and started from HSE06 0.3, scattering by 0.2. From r²SCAN, shallow filled d levels left gaps too narrow, by 1.4 eV in CuCl and 0.5 in ZnO, probably partly because our basis is incomplete. Our DFT code calculates the quasiparticle levels. Our own scripts extrapolate them in plane waves and k-points, interpolate the corrections onto the crystal's denser bands, and for heavy atoms may estimate spin–orbit coupling from its effect in r²SCAN."}, "caution": "Some of these results are doubtful; see the notes after them.", "structure": {"origin_choice": 2, "cell": {"a": 5.784, "b": 13.261, "c": 22.892}, "sites": [["Rb", "16g", 0.125, 0.125, 0.4439], ["Ag", "8a", 0.125, 0.125, 0.125], ["V", "8b", 0.125, 0.125, 0.625], ["S", "32h", 0.0796, 0.2773, 0.9309]], "relaxed_in": "r²SCAN+rVV10", "starting_structure": "a measured one from the Crystallography Open Database"}, "values": {"band_gap_by_G₀W₀_from_r²SCAN_in_eV": 2.77, "least_direct_gap_by_G₀W₀_from_r²SCAN_in_eV": 2.85, "excess_of_the_least_direct_gap_over_the_band_gap_by_G₀W₀_from_r²SCAN_in_eV": 0.08}, "notes_on_the_results": {"notes": ["VASP repeated G₀W₀ from r²SCAN on the ground state's structure, with its own PAW files, on 3 k-points. A band edge lies off that mesh, so the two codes are taken to differ there as they do on it. VASP also repeated the runs that extrapolate the basis, up to a cutoff of 165 eV in the screening, on a coarse mesh. The corrections for finer meshes and higher cutoffs are our DFT code's.", "Band gap by G₀W₀: 2.77 eV with VASP's runs in place of those of our DFT code, against 2.80 from our DFT code alone. The least direct gap is 2.85 eV, against 2.89.", "G₀W₀ was repeated only on a coarser k-mesh and with the smaller bases, with no estimate of the repeat's own error. The corrections for finer meshes and for the largest basis are our DFT code's in both results, and are unchecked."]}, "run_times": {"this_calculation": ["VASP, G₀W₀@r²SCAN quasiparticle energies with their ground state, 2 runs (16 atoms, 3 k-points): 11 min (1,152 bands, 105 eV screening cutoff) and 20 min (1,072 bands, 100 eV screening cutoff) on 16 vCPUs (AMD EPYC).", "VASP, G₀W₀@r²SCAN quasiparticle energies with their ground state (16 atoms, 3 k-points, 2,160 bands, 165 eV screening cutoff): 35 min on 60 vCPUs (Intel Xeon).", "Together these used 43 vCPU-hours."]}}